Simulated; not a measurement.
{"formula": "CaTe2O5", "space_group": "P2_1/c", "property": "point defect", "of": {"defect": "La on Ca's site"}, "method": {"name": "r²SCAN supercell at one k-point, searched from several starting structures in PBEsol, relaxed in VASP, given its energies by single points in our DFT code, corrected for its size, and set against HSE06's band edges", "program": "VASP 6.6.1 for the supercells' structures, with our DFT code for their energies, our DFT code for the band edges and the permittivity, and pydefect 0.10.1 for the correction", "known_error": "Twenty donors' levels were 0.15 eV from measured ones on average, but the seven deeper than 0.1 eV were 0.4 off and the worst 1.4; formation energies were 0.5 eV off for Schottky and Frenkel pairs, nearly all in halides, and a like calculation of neutral oxygen vacancies was 0.8 eV off. All those tests but the oxygen vacancies' had VASP's energies for the supercells, and not our DFT code's. The cells weren't relaxed again in our DFT code, which would usually change the energies only slightly. A capture's relaxation and emission peak are more sensitive to that."}, "notes": ["Charges from +1 to −1 were calculated, in a supercell of 64 atoms whose images lie 11.1 Å apart. There, at one mean-value k-point, away from Γ, VASP relaxed eleven defect structures with PBEsol, and then, with r²SCAN, the best at each charge that the defect held. A relaxation stops, often at its first step in the second functional, once it is predicted to gain under 4 meV more in the first or 8 meV in the second, and that gain is counted. One that runs out of steps may have up to 50 meV left. The size correction (after Kumagai and Oba) uses a static permittivity of 8.5 to 19.4 by axis.", "Where La has a partly filled d or f shell, its levels are less sure, since r²SCAN misplaces such a shell.", "The remaining notes are on the crystal's structure and ground state.", "The gap in r²SCAN is typically 20 to 30% too narrow, by our tests."], "caution": "Some of these results are doubtful; see the notes after them.", "values": {"host_band_gap_eV": 4.72, "stable_charges": [1, 0, -1], "transition_levels": [{"charges": "+1/0", "above_valence_band_eV": 3.47, "below_conduction_band_eV": 1.25, "kind": "electron localised at the defect"}, {"charges": "0/-1", "above_valence_band_eV": null, "below_conduction_band_eV": null}], "formation_energy_with_fermi_level_at_valence_band_top_eV": {"+1": -2.23, "0": 1.24, "-1": 4.99}, "formation_energy_with_fermi_level_in_mid_gap_eV": 0.13, "growth_for_these_energies": {"favours_the_defect": "most", "chemical_potentials_from_elements_at_0_K_eV": {"La": -7.61, "Ca": -5.68}, "in_equilibrium_with": ["elemental Te", "solid Ca₄Te₅O₁₄ from the Materials Project", "solid La₂Te₄O₁₁ from the Materials Project"]}, "unpaired_electrons": {"+1": 0, "0": 1, "-1": 0}, "capture_of_a_carrier": {"charge_before": 0, "captures": "hole", "zero_phonon_line_eV": 3.47, "relaxation_energy_eV": 1.81, "mean_phonon_energy_meV": 41, "huang_rhys_factor": 44.4, "classical_barrier_to_nonradiative_capture_eV": 0.38, "emission_peak_if_radiative_eV": 1.66, "emission_width_at_300_K_eV": 0.79}}, "structure": {"cell": {"a": 9.469, "b": 5.735, "c": 11.093, "beta": 114.76}, "sites": [["Ca", "4e", 0.0221, 0.2012, 0.1396], ["Te", "4e", 0.2612, 0.6809, 0.2215], ["Te", "4e", 0.3492, 0.143, 0.4901], ["O", "4e", 0.1171, 0.6428, 0.5866], ["O", "4e", 0.1391, 0.511, 0.2855], ["O", "4e", 0.2043, 0.522, 0.8453], ["O", "4e", 0.2253, 0.0883, 0.5977], ["O", "4e", 0.4779, 0.6066, 0.0909]], "relaxed_in": "r²SCAN", "starting_structure": "a measured one from the Crystallography Open Database"}, "ground_state": {"method": "r²SCAN", "program": "our DFT code", "energy_above_hull_meV_per_atom": 0, "magnetic_order": "none"}, "notes_on_the_results": {"notes": ["Aligned by the mean electrostatic potential, HSE06's valence-band top lies 0.56 eV below r²SCAN's, and its conduction-band bottom 0.28 eV above r²SCAN's, whose gap is 3.87 eV with the supercell's settings. These values leave out spin–orbit coupling, which hardly changes the ground state's gap. Unless it is said below, a deep level stays put while those edges move, so its depth changes by that edge's shift.", "The formation energies and levels are from single points in our DFT code with r²SCAN, at the same k-point, on the structures that VASP relaxed: the perfect cell's and the defect's at charges of +1, 0 and −1, and also as the trapped electron distorts it. The elements' energies are our DFT code's too, as the chemical potentials are. The structures, the spins, the orbitals that decide which states count and the relaxation that follows a capture are VASP's. So are r²SCAN's own gap and band edges above, and the energy by which the perfect crystal traps a carrier, which therefore compares only roughly with the energies here.", "At the level (+1/0) the electron is localised on a single Te (one with 4 O neighbours). Its energy is taken from the orbital that it fills, in the distorted cell with that orbital empty, since r²SCAN would spread it out, and moves with the conduction-band bottom from r²SCAN to HSE06. The level (0/−1) isn't settled, since if the localised electron comes out too deep, it comes out too near the conduction band. The crossing (+1/−1) doesn't depend on that, and lies 3.61 eV above the valence-band top.", "At a charge of +1, it has 7 O at 2.38 to 2.64 Å, where Ca had 7 O at 2.30 to 2.73 Å. At a charge of −1, it has 7 O at 2.32 to 2.74 Å, where Ca had 7 O at 2.30 to 2.73 Å. At a charge of 0 the defect has the localised electron. 48% of its orbital is on one Te, with 24% in all on two O nearby. The Te's 4 bonds to O, of 1.89 to 2.17 Å, lengthen by between 0.02 and 0.48 Å. The Te moves 0.25 Å relative to those neighbours. Another bond of 2.44 Å, between one O and one Te, shortens by 0.42 Å.", "At a charge of 0 the defect can capture a hole from the valence-band top, which frees 3.47 eV. The atoms then move, by 4.9 amu^½ Å in mass-weighted distance, and give 1.81 eV to phonons, so the emission peaks at 1.66 eV. Of that relaxation, 0.30 eV is the correction for the cell's size, mostly for the ions' polarisation beyond it. The motion and its forces are only those within the cell. By the forces that set off that motion, the phonons' mean energy is 41 meV, and so the Huang–Rhys factor is 44. That makes the band 0.64 eV wide at half its height in the cold, and 0.79 eV at 300 K. The two states' parabolas cross 0.38 eV up, which is the classical barrier to capture without light. Any error in HSE06's gap passes into these energies. Stiff modes rule the phonons' mean energy, so the Huang–Rhys factor is a lower bound. The hole is taken from its band's edge, though by this method it first traps itself in this crystal, by 0.78 eV, which would lower the zero-phonon line by as much. In our tests in GaN, this method's emission peaks were 0.15 to 0.9 eV too low.", "By this method an electron also traps itself in the perfect crystal, by 0.93 eV, so no more than the rest of its depth binds it to the defect.", "These numbers aren't settled, and are only for information. Counted from the valence-band top, the runs put the level (0/−1) at 3.75 eV.", "O₂ is taken as no richer than at 1000 K and 1 bar, and all else is at 0 K. With the Fermi level less than 2.23 eV above the valence-band top its energy is below zero, so it would form until it had pushed the Fermi level back.", "The charge 0 is stable by only 0.14 eV, which is within this method's error, so it may not be stable at all. Only the nearest neighbours are listed, so longer bonds may be left out. HSE06 often makes so wide a gap too narrow, by a few tenths of an eV or, in the widest, by over 2 eV, so levels may lie further from one edge or both than is given, and one just inside the true gap may be missed. The edges' error also passes into the formation energies of charged states, and of those with a shallow or localised carrier."]}, "run_times": {"this_property": ["Our DFT code, r²SCAN single point (32 atoms, 16 k-points): 23 s on 4 vCPUs (Intel Xeon 6975P-C).", "Our DFT code, HSE06 single point with band energies (32 atoms, 12 k-points, bands at 1 k-point): 3.1 min on 16 vCPUs (AMD EPYC).", "Our DFT code, r²SCAN single point with band energies (32 atoms, 45 k-points, bands at 4 k-points): 37 s on 16 vCPUs (Intel Xeon).", "Our DFT code, r²SCAN DFPT Γ-point phonons, permittivity and Born charges with their ground state (32 atoms, 16 k-points, further k-points of its own for the field's response): 2.4 min on 16 vCPUs (Intel Xeon).", "pydefect, finite-size charge corrections, 19 runs: 2 to 3 s each on 4 vCPUs (AMD EPYC), summing to 46 s.", "Our DFT code, r²SCAN single point, 5 runs (64 atoms, 1 k-point): from 31 s (charged cell) to 3.5 min (spin-polarised) on 4 vCPUs (Intel Xeon), summing to 8.0 min.", "Our DFT code, r²SCAN single point with band energies (32 atoms, 45 k-points, bands at 12 k-points): 99 s on 4 vCPUs (Intel Xeon).", "Its runs, timed or not, include those on the perfect crystal, and any on an element, but not those behind its hull of competing phases."]}}